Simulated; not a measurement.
{"formula": "Ag10Si3S11", "space_group": "P-1", "property": "point defect", "of": {"defect": "Si vacancy", "site": ["Si", "2i", 0.1938, 0.1793, 0.0639]}, "method": {"name": "r²SCAN supercell at one k-point, searched from several starting structures in PBEsol, corrected for its size, and set against HSE06's band edges", "program": "VASP 6.6.1, with our DFT code for the band edges and the permittivity, and pydefect 0.10.1 for the correction"}, "notes": ["Charges from +2 to −4 were calculated, in a supercell of 96 atoms whose images lie 12.8 Å apart. There, at one mean-value k-point, away from Γ, VASP relaxed 61 defect structures with PBEsol, and then, with r²SCAN, the best at each charge that the defect held. A relaxation stops, often at its first step in the second functional, once it is predicted to gain under 4 meV more in the first or 8 meV in the second, and that gain is counted. One that runs out of steps may have up to 50 meV left. The size correction (after Kumagai and Oba) uses a static permittivity of 11.3 to 14.7 by axis.", "The remaining notes are on the crystal's structure and ground state.", "r²SCAN puts Cu's and Ag's filled d levels too high, so such a compound's gap is typically 0.6 to 1.1 eV too narrow, and can close."], "caution": "The crystal's structure or ground state is in some doubt; see the notes after the results.", "structure": {"cell": {"a": 6.433, "b": 12.389, "c": 13.569, "alpha": 68.7, "beta": 80.06, "gamma": 79.15}, "sites": [["Ag", "2i", 0.0087, 0.2668, 0.3129], ["Ag", "2i", 0.0588, 0.687, 0.4706], ["Ag", "2i", 0.1143, 0.9625, 0.6534], ["Ag", "2i", 0.2051, 0.5852, 0.0357], ["Ag", "2i", 0.2349, 0.4007, 0.8316], ["Ag", "2i", 0.2864, 0.8375, 0.1225], ["Ag", "2i", 0.2851, 0.3615, 0.6297], ["Ag", "2i", 0.3278, 0.0234, 0.9009], ["Ag", "2i", 0.3916, 0.9674, 0.2989], ["Ag", "2i", 0.3367, 0.7308, 0.8108], ["Si", "2i", 0.1938, 0.1793, 0.0639], ["Si", "2i", 0.3024, 0.5137, 0.3021], ["Si", "2i", 0.4845, 0.2094, 0.4604], ["S", "2i", 0.0168, 0.5258, 0.6647], ["S", "2i", 0.0312, 0.3285, 0.1049], ["S", "2i", 0.1053, 0.0175, 0.1782], ["S", "2i", 0.1111, 0.2021, 0.911], ["S", "2i", 0.1945, 0.8639, 0.5141], ["S", "2i", 0.285, 0.1564, 0.609], ["S", "2i", 0.3232, 0.6796, 0.3084], ["S", "2i", 0.3954, 0.1718, 0.3365], ["S", "2i", 0.4704, 0.4962, 0.1577], ["S", "2i", 0.4705, 0.8186, 0.9456], ["S", "2i", 0.4819, 0.3963, 0.4295]], "relaxed_in": "r²SCAN", "starting_structure": "a calculated one from the Materials Project"}, "values": {"host_band_gap_eV": 2.01, "stable_charges": null, "transition_levels": [{"charges": "+2/0", "above_valence_band_eV": 0.45, "below_conduction_band_eV": 1.56}, {"charges": "0/-2", "above_valence_band_eV": null, "below_conduction_band_eV": null}, {"charges": "-2/-3", "above_valence_band_eV": null, "below_conduction_band_eV": null}, {"charges": "-3/-4", "above_valence_band_eV": null, "below_conduction_band_eV": null}], "formation_energy_with_fermi_level_at_valence_band_top_eV": {"+2": 1.06, "+1": 1.68, "0": 1.97, "-2": null, "-3": null, "-4": 6.37}, "formation_energy_with_fermi_level_in_mid_gap_eV": null, "growth_for_these_energies": {"favours_the_defect": "most", "chemical_potentials_from_elements_at_0_K_eV": {"Si": -2.32}, "in_equilibrium_with": ["elemental S", "solid Ag₈SiS₆ from the Materials Project"]}, "opposite_growth": {"chemical_potentials_from_elements_at_0_K_eV": {"Si": -1.17}, "in_equilibrium_with": ["elemental Ag", "solid SiS₂ from the Materials Project"], "adds_to_formation_energy_eV": 1.15}, "unpaired_electrons": {"+2": 0, "0": 0, "-2": 0, "-3": 1, "-4": 0}}, "ground_state": {"method": "r²SCAN", "program": "our DFT code", "energy_above_hull_meV_per_atom": 0, "magnetic_order": "none"}, "notes_on_the_results": {"notes": ["Aligned by the mean electrostatic potential, HSE06's valence-band top lies 0.48 eV below r²SCAN's, and its conduction-band bottom 0.15 eV above r²SCAN's, whose gap is 1.38 eV with the supercell's settings. Unless it is said below, a deep level stays put while those edges move, so its depth changes by that edge's shift.", "The level (+2/0) takes more than one electron at once (negative U), and there the charge +1 lies 0.16 eV higher.", "At a charge of −4, one Ag atom nearby moves 2.9 Å, into the empty site, and then has 4 S at 2.47 to 2.70 Å and 1 Ag at 2.89 Å. At a charge of −3, with one unpaired electron and 58% of the atoms' spin on three S and one Ag, one Ag atom nearby moves 2.9 Å, into the empty site, and then has 4 S at 2.40 to 2.72 Å. At a charge of −2, one Ag atom nearby moves 2.9 Å, into the empty site, and then has 4 S at 2.37 to 2.68 Å. At a charge of 0, one Ag atom nearby moves 1.6 Å, and then has 3 S at 2.44 to 2.63 Å and 2 Ag at 2.86 to 2.91 Å, while 4 other Ag atoms move 0.8 to 1.4 Å, and 3 atoms have between them formed 2 S–S bonds of 2.06 to 2.14 Å. At a charge of +2, one S atom nearby moves 1.9 Å, into the empty site, and then has 3 S at 2.08 to 2.11 Å.", "At a charge of +2, 0, −1 and −2 at least one starting structure didn't settle, or rearranged the whole cell, and is left out. It didn't settle on every site, so a lower one may have been missed. At a charge of −2 or above, the vacancy's holes can bond the anions around it in many ways. So further starting structures brought those anions together, or moved one towards the empty site. The most promising new structures, if any, were also relaxed in r²SCAN, and count where it finds them clearly lower. A still lower one isn't ruled out.", "This method gives each carrier all of its band edge's move from r²SCAN to HSE06, or none of it, though a carrier may really take a part. Carriers that several atoms near the defect share are given none, which may leave the calculated state too low at a charge of +1, −1, −2 and −3. So the energy at a charge of −1, −2 or −3 turns on that, and isn't settled. That leaves the list of stable charges and the levels (0/−2), (−2/−3) and (−3/−4) unsettled.", "These numbers aren't settled, and are only for information. With the Fermi level at the valence-band top, the formation energy came out at 2.89 eV at a charge of −1, 3.63 eV at −2 and 4.73 eV at −3. In mid-gap the formation energy came out at 1.62 eV.", "With the Fermi level less than 0.42 eV below the conduction-band bottom its energy is below zero, so it would form until it had pushed the Fermi level back.", "The size correction reaches 2.1 eV, so the energy at a charge of −4 is less sure. The level (+2/0) lies inside r²SCAN's own valence band, and would leave the gap if it moved with that edge to HSE06's. At a charge of −4, −3 and −2 it has in effect become Ag on Si's site beside a vacancy of Ag. At a charge of +2 it has in effect become S on Si's site beside a vacancy of S. No barrier to that change was calculated, so a plain vacancy may persist, with other levels. Only the nearest neighbours are listed, so longer bonds may be left out.", "At some charges this defect may be lower with a carrier that traps itself beside it, since such a trap wasn't sought at every charge. So the values that this is likeliest to change aren't given, and the others are for the structures that were found.", "The remaining notes are on the crystal's structure and ground state.", "The crystal's relaxation moved far from the starting structure."], "on_the_method": {"known_error": "This sort of defect wasn't checked systematically, but donors' levels deeper than 0.1 eV were 0.4 eV from measured ones on average, and anion vacancies' 0.6 eV; formation energies were 0.5 eV off for Schottky and Frenkel pairs, nearly all in halides, and a like calculation of neutral oxygen vacancies was 0.8 eV off."}}, "run_times": {"this_property": ["Our DFT code, r²SCAN single point (48 atoms, 12 k-points): 7 s on 16 vCPUs (AMD EPYC).", "Our DFT code, HSE06 single point with band energies (48 atoms, 6 k-points, bands at 1 k-point): 4.8 min on 32 vCPUs (Intel Xeon).", "Our DFT code, r²SCAN single point with band energies (48 atoms, 30 k-points, bands at 4 k-points): 61 s on 16 vCPUs (Intel Xeon).", "Our DFT code, r²SCAN DFPT Γ-point phonons, permittivity and Born charges with their ground state (48 atoms, 24 k-points, further k-points of its own for the field's response): 38 min on 16 vCPUs (Intel Xeon).", "Our DFT code, r²SCAN DFPT Γ-point phonons with their ground state (48 atoms, 72 k-points): 70 min on 16 vCPUs (Intel Xeon).", "pydefect, finite-size charge corrections, 63 runs: 2 to 5 s each on 4 vCPUs, summing to 2.7 min.", "Its runs, timed or not, include those on the perfect crystal, and any on an element, but not those behind its hull of competing phases."]}}